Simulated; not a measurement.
{"formula": "MgO", "space_group": "Fm-3m", "property": "the elastic constants, and the bulk, shear and Young's moduli, in a hybrid", "method": {"name": "small strains in a hybrid, starting from the crystal as relaxed in r²SCANh", "program": "dft", "run_in": "r²SCANh", "as_run": ["The DFT code strained the relaxed crystal in r²SCANh. Its stresses are corrected for a coarse k-mesh by runs of r²SCAN."], "in_general": "The crystal is strained slightly along each independent direction, in the hybrid that relaxed it and its own magnetic order. Each cell's atoms are relaxed on a coarse k-mesh, and r²SCAN's change of stress on a fine one corrects for that, except in a magnetic or correlated insulator, or where a strain nearly closes r²SCAN's gap. The moduli are Hill's means at 0 K. The DFT code relaxes the crystal and each strained cell's atoms, and gives the stresses. Our own scripts combine them and fit the constants."}, "notes": ["The DFT code strained the relaxed crystal in r²SCANh. Its stresses are corrected for a coarse k-mesh by runs of r²SCAN."], "values": {"bulk_modulus_in_GPa": 171, "shear_modulus_in_GPa": 139, "Young's_modulus_in_GPa": 328}, "structure": {"cell": {"a": 4.192}, "sites": [["Mg", "4a", 0, 0, 0], ["O", "4b", 0.5, 0.5, 0.5]], "relaxed_in": "r²SCANh", "starting_structure": "a measured one from the Crystallography Open Database"}, "notes_on_the_results": {"notes": ["Elastic constants in GPa (atoms relaxed under strains of about 1%): C₁₁ = 320, C₁₂ = 96.7, C₄₄ = 160.", "A polycrystal, by Hill's mean: bulk modulus 171 GPa, shear modulus 139 GPa, Young's modulus 328 GPa, Poisson's ratio 0.18.", "Held at the hybrid's lattice and not its own, and with its atoms relaxed, r²SCAN gives a bulk modulus of 173 GPa and a shear modulus of 139 GPa."]}, "run_times": {"this_calculation": ["r²SCAN relaxation in a fixed cell for the elastic constants, 3 runs (2 atoms, 10×10×10 k-mesh, 1 step): 2 to 5 s each on 4 vCPUs (AMD EPYC), summing to 11 s.", "r²SCANh relaxation in a fixed cell for the elastic constants, 2 runs (2 atoms, 6×6×6 k-mesh, 1 step): 7 to 13 s each on 16 vCPUs (AMD EPYC).", "r²SCAN single point for the elastic constants, 4 runs (2 atoms): from 2 s (6×6×6 k-mesh) to 3 s (10×10×10 k-mesh) on 4 vCPUs (AMD EPYC), summing to 9 s.", "Together these used 6.7 vCPU-minutes."]}}